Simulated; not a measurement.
{"formula": "EuMn2P2", "space_group": "P-3m1", "property": "magnetic moments under pressure", "method": {"name": "r²SCAN, from cells of slightly less and more volume with the shape and atoms relaxed, at 0 K", "program": "dft", "known_error": "In our tests of r²SCAN on three strongly magnetic metals, the net moment's fall with pressure was within 12% of the measured one in two of them, but three times too small in YFe₂, and in 29 crystals whose d ln m/d ln V was 1 or more, another meta-GGA found no magnetic order in half, and typically differed by a factor of two in the rest."}, "notes": ["r²SCAN can give V, Cr or Mn moments that are too large, or that the real metal lacks, and may then make it far too soft. In one test, on ten metals in which a third or more of the atoms were of those elements and had at least 1 μB, three bulk moduli were 24 to 43% below the measured ones, and the rest within 18%.", "The remaining notes are on the crystal's structure and ground state.", "r²SCAN can make the volume of a compound of divalent Eu 5% too small.", "r²SCAN can give a metal moments that are too large, or that the real one lacks, and can choose the wrong order.", "r²SCAN's large moments on Mn made several metals' volumes over 5% too large in our tests."], "caution": "The crystal's structure or ground state is in some doubt; see the notes after the results.", "values": {"log_moment_slope_with_log_volume": 0.31, "hydrostatic_bulk_modulus_GPa": 60.1}, "structure": {"cell": {"a": 4.091, "c": 6.865}, "sites": [["Eu", "1a", 0, 0, 0], ["Mn", "2d", "1/3", "2/3", 0.3815], ["P", "2d", "1/3", "2/3", 0.7313]], "relaxed_in": "r²SCAN", "starting_structure": "a measured one from the Crystallography Open Database"}, "ground_state": {"method": "r²SCAN", "program": "dft", "energy_above_hull_meV_per_atom": 0, "magnetic_order": "antiferromagnetic", "kind_of_order_is_decided_in_this_method": false}, "notes_on_the_results": {"notes": ["With 2% less and more volume (steps of 0.02 in ln V), and the shape and atoms relaxed, in the same magnetic order, the pressure changes by +1.25 and −1.16 GPa, which is a bulk modulus of 60.1 GPa. Each 1% of volume changes a by 0.34% and c by 0.32%.", "The integral of the spin density's size, which is 3.10 μB per atom, changes by −0.63% when squeezed and by +0.60% when stretched, so d ln m/d ln V is 0.31.", "The remaining notes are on the crystal's structure and ground state.", "An atom of Mn has a shortest bond of 2.40 Å, against 2.53 in the starting structure.", "The magnetic order is undecided, since the lowest states are too close to rank with confidence.", "r²SCAN puts europium's filled 4f states too high, which often closes a gap. In that functional the crystal's electrons nearly fill whole bands, so the real one may well be a semiconductor."]}, "run_times": {"this_property": ["r²SCAN relaxation in a fixed cell, 5 runs (10 atoms, 576 k-points, spin-polarised): from 18 s (2 steps) to 33 s (3 steps) on 16 vCPUs (AMD EPYC), summing to 2.0 min."]}}